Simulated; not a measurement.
{"formula": "Ba2CrO5", "space_group": "I4mm", "property": "relaxed structure and formation energy", "method": {"name": "r²SCAN", "program": "dft", "known_error": "On oxides and halides in our tests, it missed measured formation enthalpies by 0.07 eV per atom and volumes by 1% on average. Its competing phases and elements may have used any of our builds. Put on one zero, their energies agreed within 0.13 meV per atom in nine of ten, but about one magnetic run in fifty ended in another state."}, "notes": ["A learned potential took the relaxation's first steps, and DFT finished it. No distortion of lower symmetry was looked for, except any that an order of spins or orbitals brings, so the crystal may be unstable against one.", "The hull is built from a list of measured and predicted phases of these elements, in the same method. Most of those were relaxed by a learned potential and then loosely by DFT, which in a few left the potential's cell as it was.", "In our tests the cohesive energies of 22 transition metals missed by 0.4 eV per atom on average, and a compound carries its elements' errors in proportion.", "A label such as O1 counts that element's sites, in the structure's order.", "The formation energy is relative to bcc Ba, antiferromagnetic bcc Cr and O₂ molecules.", "The gap in r²SCAN is typically 20 to 30% too narrow, by our tests."], "values": {"formation_energy_eV_per_atom": -2.532, "energy_above_hull_meV_per_atom": 96, "cohesive_energy_eV_per_atom": 5.25, "band_gap_eV": 1.34, "gap_is_direct": false, "least_direct_gap_eV": 1.45, "density_g_per_cm3": 5.07, "volume_Å3_per_atom": 16.64, "magnetic_order": "none", "dimensions_of_bonding": 3, "is_polar": true, "nearest_neighbours_Å": {"Cr–O": 1.63, "Ba–O": 2.69}, "neighbours": {"Ba": "10 O (4 at 2.69, 2 at 2.98 and 4 at 3.01 Å)", "Cr": "5 O (1 at 1.63 and 4 at 1.78 Å) [CrO₅ square pyramid]", "O1": "1 Cr at 1.63 Å and 4 Ba at 2.98 Å", "O2": "1 Cr at 1.78 Å and 4 Ba (2 at 2.69 and 2 at 3.01 Å)"}, "shortest_distances_of_other_pairs_Å": {"Ba–Cr": 3.42, "Ba–Ba": 3.74}, "lowest_mixture_of_other_formulas": [{"formula": "BaCrO4", "space_group": "Pnma", "share_of_atoms": 0.75, "formation_energy_eV_per_atom": -2.583, "structure_is_from": "the Materials Project"}, {"formula": "BaO", "space_group": "Fm-3m", "share_of_atoms": 0.25, "formation_energy_eV_per_atom": -2.759, "structure_is_from": "the Materials Project"}], "energy_above_that_mixture_meV_per_atom": 96}, "structure": {"cell": {"a": 5.968, "c": 7.472}, "sites": [["Ba", "4b", 0, 0.5, 0], ["Cr", "2a", 0, 0, 0.2236], ["O", "2a", 0, 0, 0.0059], ["O", "8c", 0.2043, 0.2043, 0.2823]], "relaxed_in": "r²SCAN", "before_relaxation": {"source": "a calculated one from the Alexandria database", "space_group": "I4mm", "cell": {"a": 6.054, "c": 7.607}, "sites": [["Ba", "4b", 0, 0.5, 0], ["Cr", "2a", 0, 0, 0.2268], ["O", "2a", 0, 0, 0.0088], ["O", "8c", 0.2045, 0.2045, 0.2847]]}}, "notes_on_the_results": {"notes": ["Through its 10 O, Ba shares faces with 6 Ba and 2 Cr, edges with 2 Cr, and corners with 10 Ba. Through its 5 O, Cr shares faces with 4 Ba, and edges with 4 Ba.", "Another structure of this formula, one from OQMD in space group C2/m, lies 88 meV per atom below the crystal. That structure has a formation energy of −2.620 eV per atom and 18.2 Å³ per atom, and is listed with 16 atoms in its primitive cell. On its own mesh of k-points, that structure's gap is 1.4 eV in r²SCAN.", "No moments survive from a start with parallel spins.", "The band gap is indirect, from Γ to the zone-boundary point k = (0, 0, 1). The least direct gap lies at the zone-boundary point k = (0, 0, 1). Here k is in the reciprocal axes of the conventional cell."]}, "run_times": {"relaxation_and_ground_state": ["The learned potential PET-OMat, first guess at the structure, which DFT may not use (8 atoms): 12 s on 4 vCPUs (AMD EPYC).", "r²SCAN single point, 2 runs (8 atoms): 10 s (75 k-points, spin-polarised) and 10 s (7×7×7 k-mesh) on 4 vCPUs (AMD EPYC).", "r²SCAN relaxation (8 atoms, 75 k-points, 6 steps): 11 s on 4 vCPUs (AMD EPYC).", "r²SCAN single point with band energies, 2 runs (8 atoms, 75 k-points): 7 s (bands at 6 k-points) and 9 s (bands at 57 k-points) on 4 vCPUs (AMD EPYC).", "Together these used 3.9 vCPU-minutes."]}}